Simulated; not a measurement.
{"formula": "Sc2ZrGa", "space_group": "P4/mmm", "property": "optical response and colour of a metal", "method": {"name": "r²SCAN", "program": "dft", "known_error": "In our tests on 21 metals, its reflectance near 633 nm missed the measured one by 4 percentage points in the median, but by 19 to 28 in copper, TiN and AuAl₂, and in an earlier test by 38 in VN."}, "notes": ["The spectrum is that of independent particles, without local fields or spin–orbit coupling. The free electrons' damping isn't calculated, but taken as 0.1 eV. The transitions between bands are smeared by 0.1 eV, and their lifetimes, which would smooth peaks and dips, are left out.", "A reflectance is a flat surface's at normal incidence, and the colour is that of its mirror reflection in daylight. They and ε are means over polarisations. The film is free-standing and has that mean ε, and the sunlight is AM1.5G. The sphere is far smaller than the wavelength, and a value for a range is a mean over photon energy.", "These are the figures of the magnetic order that is given, and can change much with that order. The plasma energy and colour can be far off if the moments are false.", "The lowest plasmon is taken as the first energy at which ε₁ rises through zero with an ε₂ under 2, or under 5 if that zero is sharp. The strongest peak of energy loss can lie far higher. Over 8 eV ε₁ often grazes zero, so the plasmon can be many eV wide, and another zero could have counted. Its energy hasn't been tested against measurement.", "The remaining notes are on the crystal's structure and ground state.", "r²SCAN can give a metal moments that are too large, or that the real one lacks, and can choose the wrong order."], "caution": "The crystal's structure or ground state is in some doubt; see the notes after the results.", "structure": {"cell": {"a": 4.351, "c": 4.429}, "sites": [["Sc", "2e", 0, 0.5, 0.5], ["Zr", "1a", 0, 0, 0], ["Ga", "1c", 0.5, 0.5, 0]], "relaxed_in": "r²SCAN", "starting_structure": "a calculated one from the Alexandria database"}, "values": {"unscreened_plasma_energy_of_free_electrons_eV": 3.54, "least_unscreened_plasma_energy_over_polarisations_eV": 3.45, "polarisation_of_plasmon_and_onset": "none, as they are those of the mean ε", "lowest_plasmon_eV": 14.27, "interband_onset_eV": null, "reflectance_percent": {"450 nm": 48, "550 nm": 53, "633 nm": 59, "650 nm": 60}, "permittivity_at_633_nm": {"ε1": -5.8, "ε2": 19}, "interband_ε2": {"0.5 eV": 29, "0.75 eV": 33, "1 eV": 37, "1.25 eV": 35, "1.5 eV": 30, "2 eV": 18, "3 eV": 11, "5 eV": 6.9}, "plasmonic_quality_−ε1/ε2_at_633_nm": 0.31, "colour_CIELAB": {"L*": 78, "a*": 4, "b*": 5, "C*": 6}, "sunlight_absorbed_by_an_opaque_piece_percent": 43, "daylight_through_a_10_nm_film_percent": 29, "width_of_hyperbolic_range_eV": 0.0, "absorption_of_a_small_sphere_in_water_um2_per_um3": {"400 to 700 nm": 19, "700 to 1350 nm": 4.5}, "mean_interband_ε2_from_800_to_2500_nm": 33}, "ground_state": {"method": "r²SCAN", "program": "dft", "energy_above_hull_meV_per_atom": 89, "magnetic_order": "ferromagnetic", "kind_of_order_is_decided_in_this_method": false}, "notes_on_the_results": {"notes": ["The free electrons' plasma energy is 3.54 eV (3.5 across c and 3.7 along c). The mean ε₁ first rises through zero at 0.59 eV, but with an ε₂ of 34 that is too damped to count as a plasmon. The lowest zero that is sharp, or has little loss, is the plasmon at 14.27 eV.", "Up to 8 eV, the mean ε₂ of the transitions between bands has local peaks of 37 at 1.0 eV and 10 at 5.6 eV. It is already over 1 at 0.3 eV, the lowest energy that is looked at, so no onset is given. A clear window, in which it stays under 1 just above the plasmon, is looked for only where the plasmon lies under 5 eV.", "Between 0.5 and 5 eV, a small sphere of it in water absorbs with its most prominent peak at 4.76 eV, where its cross-section for each volume is 63 μm² per μm³ and ε is −1.5 + 7.4i for the polarisation that absorbs most. The sphere's plasmon needs ε₁ near −3.5 and a small ε₂.", "From 1.09 eV to 1.47 eV, ε₁ is negative for one polarisation and positive for another, and that is the widest of several such stretches. But to count as hyperbolic it has to be larger in size than ε₂ in both, and no such range is 0.05 eV wide. Within that stretch it comes nearest at 1.20 eV, where ε is 7.0 + 37i across c and −3.3 + 36i along c.", "The remaining notes are on the crystal's structure and ground state.", "The magnetic order is undecided, since the lowest states are too close to rank with confidence."]}, "run_times": {"this_property": ["r²SCAN single point with independent-particle optics (4 atoms, 3,200 k-points, 800-point k-mesh for the optics, 66 bands, k·p interpolation between the k-points, spin-polarised): 53 s on 16 vCPUs (Intel Xeon)."]}}